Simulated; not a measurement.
{"formula": "Ca2MnNpO6", "space_group": "R-3", "property": "band gap", "method": {"name": "HSE06, without phonons or spin–orbit coupling", "program": "dft", "known_error": "We have no test on such magnets, and in our tests on four magnetic dioxides of actinides HSE06 missed the measured gap by 0.3 eV on average."}, "notes": ["The least direct gap is taken within one spin.", "Spin–orbit coupling, which is left out, splits a partly filled f shell, and may change this gap markedly.", "Coordinates of k are in the reciprocal axes of the conventional cell.", "The remaining notes are on the crystal's structure and ground state.", "A partly filled 5f shell has several states in r²SCAN, and a calculation can end in one that is up to 0.1 eV per atom above the lowest, with another gap and another ranking of the magnetic orders.", "The ground state's moments on neptunium are the spins alone, without the orbital moments that spin–orbit coupling brings. The real moments on neptunium, and their order, may be quite different, or they may vanish.", "r²SCAN puts the filled 5f levels of neptunium too high and the empty ones too low, so the real gap may be much wider than r²SCAN's, as it was by 1.5 to 2 eV in our tests of three dioxides.", "r²SCAN+U can choose the wrong magnetic order, or give one to a crystal that really has none."], "values": {"band_gap_eV": 2.03, "gap_type": "indirect", "valence_top_at": "zone-boundary point k = (0, 0.5, 1)", "conduction_bottom_at": "zone-boundary point k = (0, 0, 1.5)", "least_direct_gap_eV": 2.2, "least_direct_gap_at": "zone-boundary point k = (0, 0, 1.5)", "band_gap_with_spin_orbit_eV": null, "sizes_of_the_largest_moments_within_atomic_spheres_μB": {"Mn": 4.11, "Np": 1.3}}, "structure": {"cell": {"a": 5.735, "c": 13.959}, "sites": [["Ca", "6c", 0, 0, 0.2293], ["Mn", "3a", 0, 0, 0], ["Np", "3b", 0, 0, 0.5], ["O", "18f", 0.003, 0.4039, 0.7548]], "relaxed_in": "r²SCAN+U (U = 1.7 eV on Mn)", "starting_structure": "a calculated one from the Alexandria database"}, "ground_state": {"method": "r²SCAN+U", "program": "dft", "energy_above_hull_meV_per_atom": 53, "band_gap_eV": 1.23, "band_gap_with_spin_orbit_eV": 1.18, "magnetic_order": "ferromagnetic"}, "notes_on_the_results": {"notes": ["Both edges belong to the majority spin.", "HSE06 with spin–orbit coupling isn't set up here for magnets. The change that the coupling makes in r²SCAN+U would leave a gap of 1.99 eV, but what it does to this partly filled shell there needn't hold in HSE06."]}, "run_times": {"this_property": ["HSE06 single point, 2 runs (10 atoms, 4×4×4 k-mesh, spin-polarised): 36 to 47 s each on 16 vCPUs (Intel Xeon).", "PBEsol+U single point, 2 runs (10 atoms, 3×3×3 k-mesh, spin-polarised): 8 to 9 s each on 4 vCPUs (Intel Xeon).", "PBEsol+U search for the lowest filling of the orbitals (10 atoms, 3×3×3 k-mesh, spin-polarised, light settings): 98 s on 4 vCPUs (Intel Xeon).", "Together these used 30 vCPU-minutes."]}}